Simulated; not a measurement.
{"formula": "Rb5PdPoO2", "space_group": "P4/mmm", "property": "band gap", "method": {"name": "HSE06, without phonons or spin–orbit coupling", "program": "dft", "known_error": "In our one test on a magnet of a 4d or 5d metal HSE06's gap was about 2 eV wider than the measured one, and in 44 magnetic insulators of 3d metals it missed by 0.7 eV on average."}, "notes": ["Whether the gap is direct is judged in the zone of the magnetic cell, which is twice as large as the crystal's primitive cell and folds its bands.", "Spin–orbit coupling, which is left out, may narrow this gap.", "In our tests on 27 insulators with polonium, it took 0.7 eV off the gap in the median, and up to 1.5.", "The remaining notes are on the crystal's structure and ground state.", "Nearly all the compounds of Po from which the hull is built are copies of like elements' compounds, so a missing competing phase is likelier than usual.", "r²SCAN+rVV10 can choose the wrong magnetic order, or give one to a crystal that really has none."], "caution": "Some of these results are doubtful; see the notes after them.", "values": {"band_gap_eV": 1.74, "gap_type": "indirect", "least_direct_gap_eV": 1.78, "band_gap_with_spin_orbit_eV": null, "sizes_of_the_largest_moments_within_atomic_spheres_μB": {"Pd": 0.49, "O": 0.22}}, "structure": {"cell": {"a": 5.642, "c": 9.46}, "sites": [["Rb", "1a", 0, 0, 0], ["Rb", "4i", 0, 0.5, 0.2735], ["Pd", "1b", 0, 0, 0.5], ["Po", "1c", 0.5, 0.5, 0], ["O", "2g", 0, 0, 0.2955]], "relaxed_in": "r²SCAN+rVV10", "starting_structure": "a guess, made by putting other elements into another crystal's structure, with its cell estimated from like compounds, by learned potentials and a fit to DFT's volumes"}, "ground_state": {"method": "r²SCAN+rVV10", "program": "dft", "energy_above_hull_meV_per_atom": 15, "band_gap_eV": 0.26, "band_gap_with_spin_orbit_eV": 0.26, "magnetic_order": "antiferromagnetic"}, "notes_on_the_results": {"notes": ["HSE06 can hold up moments and open a false gap in a compound of a 4d or 5d metal that is really a metal, as many ruthenates and molybdates are.", "HSE06 with spin–orbit coupling isn't set up here for magnets. The change that the coupling makes in r²SCAN+rVV10 would leave a gap of 1.73 eV, but what it does to this partly filled shell there needn't hold in HSE06.", "The remaining notes are on the crystal's structure and ground state.", "In its magnetic order, a distortion strains the crystal by up to 0.4% and shifts atoms by up to 0.04 Å, which is averaged out in the structure that is given."]}, "run_times": {"this_property": ["HSE06 single point with band energies, 2 runs (18 atoms, 12 k-points, spin-polarised): 62 s (bands at 3 k-points) and 2.1 min (bands at 5 k-points) on 16 vCPUs (Intel Xeon)."]}}